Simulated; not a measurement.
{"formula": "LiFe(SO4)F", "space_group": "P-1", "property": "band gap and magnetic moments under pressure", "method": {"name": "r²SCAN+U (U = 2.5 eV on Fe), from cells of slightly less and more volume with the shape and atoms relaxed, at 0 K", "program": "dft", "known_error": "In our tests of r²SCAN on nine mostly stiff crystals without moments, the gap's dE/d ln V was on average 1.0 eV from the measured one and its dE/dP 7 meV per GPa, though a soft crystal's error per GPa can be many times that, and those tests say nothing of a magnet's slopes."}, "notes": ["The remaining notes are on the crystal's structure and ground state.", "In our tests on oxides, the gap in r²SCAN with a U missed measured ones by 0.5 eV on average, and was about as often too wide as too narrow.", "r²SCAN+U can choose the wrong magnetic order, or give one to a crystal that really has none."], "caution": "Some of these results are doubtful; see the notes after them.", "structure": {"cell": {"a": 5.164, "b": 5.507, "c": 7.243, "alpha": 105.97, "beta": 106.98, "gamma": 99.2}, "sites": [["Li", "2i", 0.2816, 0.6418, 0.3021], ["Fe", "1a", 0, 0, 0], ["Fe", "1b", 0, 0, 0.5], ["S", "2i", 0.3202, 0.6411, 0.7486], ["O", "2i", 0.0815, 0.6437, 0.8236], ["O", "2i", 0.2898, 0.7794, 0.597], ["O", "2i", 0.3195, 0.3659, 0.6451], ["O", "2i", 0.4124, 0.2381, 0.0802], ["F", "2i", 0.1205, 0.9054, 0.2528]], "relaxed_in": "r²SCAN+U (U = 2.5 eV on Fe)", "starting_structure": "a calculated one from the Materials Project"}, "values": {"gap_slope_with_pressure_meV_per_GPa": -12.7, "gap_slope_with_log_volume_eV": 0.73, "least_direct_gap_slope_with_log_volume_eV": 0.66, "log_moment_slope_with_log_volume": 0.02, "hydrostatic_bulk_modulus_GPa": 57.7}, "ground_state": {"method": "r²SCAN+U", "program": "dft", "energy_above_hull_meV_per_atom": 9, "band_gap_eV": 3.4, "magnetic_order": "antiferromagnetic"}, "notes_on_the_results": {"notes": ["With 2% less and more volume (steps of 0.02 in ln V), and the shape and atoms relaxed, in the same magnetic order, the pressure changes by +1.21 and −1.10 GPa, which is a bulk modulus of 57.7 GPa. Each 1% of volume changes a by 0.28%, b by 0.23% and c by 0.46%, and the angles too.", "The r²SCAN+U gap changes by −13 meV when squeezed and by +16 meV when stretched, so dE/d ln V is 0.73 eV and dE/dP is −12.7 meV per GPa.", "The least direct gap changes by −12 meV when squeezed and by +15 meV when stretched, so its dE/d ln V is 0.66 eV and its dE/dP is −11.5 meV per GPa.", "The integral of the spin density's size, which is 0.49 μB per atom, changes by −0.03% when squeezed and by +0.04% when stretched, so d ln m/d ln V is 0.02.", "A slope of under 1 eV in the volume is within the method's error, so even its sign is unsure."]}, "run_times": {"this_property": ["r²SCAN+U relaxation in a fixed cell, 11 runs (32 atoms, 120 k-points, spin-polarised): from 2.8 min (5 steps) to 6.3 min (7 steps) on 16 vCPUs (AMD EPYC), summing to 48 min.", "r²SCAN+U single point with band energies, 3 runs (32 atoms, 120 k-points, spin-polarised): from 54 s to 65 s (both of those: bands at 38 k-points) on 16 vCPUs (AMD EPYC), summing to 3.1 min.", "Together these used 14 vCPU-hours."]}}